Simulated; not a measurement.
{"series": "Ions by the loss of Cl from MCl3(NMe3), in the gas", "what_changes": "the central atom, M", "about": "These values are gathered from the members' own records, and the series may have further members that aren't given here. A pair of members is compared in the methods that have both. The methods disagree on it if two put it in opposite orders, each by more than any stated margin, and it's otherwise too close to tell if one is within that margin. Signs are counted likewise. A percentage is null where the mean size is within the margin. Agreement between methods doesn't show that they're right.", "quantities": [{"quantity": "the threshold at 0 K of dissociative attachment, with the electron on what is lost, in eV", "methods_and_checks": ["A threshold is the least energy that an electron has to bring for the parts at rest, with no barrier or resonance calculated, and a negative one means that the step gives out energy. Single points in PySCF, in a triple-zeta basis with diffuse functions (quadruple zeta for CCSD(T)), on ωB97X-D3(BJ) structures, with a shared spin–orbit shift and, unless the value is vertical, zero-point energy. A member may never have been made. Each ion has the lowest form that any start reached. Other isomers weren't searched for, and may lie lower. Thresholds of attachment aren't checked against measurements."], "members": [{"member": "e⁻ + ScCl3(NMe3) → ScCl2(NMe3) + Cl⁻", "ωB97M-V": 1.77, "PBE0-D3(BJ)": 1.81, "r²SCAN-D4": 1.87, "B2GP-PLYP-D3(BJ)": 2.0}, {"member": "e⁻ + YCl3(NMe3) → YCl2(NMe3) + Cl⁻", "ωB97M-V": 2.24, "PBE0-D3(BJ)": 2.15, "r²SCAN-D4": 2.13, "B2GP-PLYP-D3(BJ)": 2.28}, {"member": "e⁻ + LaCl3(NMe3) → LaCl2(NMe3) + Cl⁻", "ωB97M-V": 2.17, "PBE0-D3(BJ)": 2.06, "r²SCAN-D4": 2.02, "B2GP-PLYP-D3(BJ)": 2.19}, {"member": "e⁻ + BCl3(NMe3) → BCl2(NMe3) + Cl⁻", "ωB97M-V": 1.49, "PBE0-D3(BJ)": 1.32, "r²SCAN-D4": 1.18, "B2GP-PLYP-D3(BJ)": 1.39, "CCSD(T)": 1.43}, {"member": "e⁻ + AlCl3(NMe3) → AlCl2(NMe3) + Cl⁻", "ωB97M-V": 1.95, "PBE0-D3(BJ)": 1.74, "r²SCAN-D4": 1.72, "B2GP-PLYP-D3(BJ)": 1.87, "CCSD(T)": 1.89}, {"member": "e⁻ + GaCl3(NMe3) → GaCl2(NMe3) + Cl⁻", "ωB97M-V": 0.98, "PBE0-D3(BJ)": 0.96, "r²SCAN-D4": 0.9, "B2GP-PLYP-D3(BJ)": 1.06}, {"member": "e⁻ + InCl3(NMe3) → InCl2(NMe3) + Cl⁻", "ωB97M-V": 0.53, "PBE0-D3(BJ)": 0.49, "r²SCAN-D4": 0.43, "B2GP-PLYP-D3(BJ)": 0.55}, {"member": "e⁻ + SbCl3(NMe3) → SbCl2(NMe3) + Cl⁻", "ωB97M-V": -0.1, "PBE0-D3(BJ)": -0.04, "r²SCAN-D4": -0.07, "B2GP-PLYP-D3(BJ)": -0.04, "CCSD(T)": -0.02}], "agreement": {"margin": 0.05, "all methods": {"on_each_member's_sign": {"agree": 7, "disagree": 0, "too_close_to_tell": 1}, "on_each_pair's_order": {"agree": 27, "disagree": 1}}, "PBE0-D3(BJ) against ωB97M-V": {"on_each_member's_sign": {"agree": 7, "disagree": 0, "too_close_to_tell": 1}, "on_each_pair's_order": {"agree": 27, "disagree": 1}, "mean_difference": -0.0675, "mean_absolute_difference_as_percent_of_the_mean_size": 6.6, "mean_absolute_difference_in_changes_between_members_as_percent_of_their_mean_size": 11.7}, "r²SCAN-D4 against ωB97M-V": {"on_each_member's_sign": {"agree": 8, "disagree": 0}, "on_each_pair's_order": {"agree": 27, "disagree": 1}, "mean_difference": -0.106, "mean_absolute_difference_as_percent_of_the_mean_size": 9.9, "mean_absolute_difference_in_changes_between_members_as_percent_of_their_mean_size": 15.8}, "B2GP-PLYP-D3(BJ) against ωB97M-V": {"on_each_member's_sign": {"agree": 7, "disagree": 0, "too_close_to_tell": 1}, "on_each_pair's_order": {"agree": 27, "disagree": 1}, "mean_difference": 0.0337, "mean_absolute_difference_as_percent_of_the_mean_size": 5.6, "mean_absolute_difference_in_changes_between_members_as_percent_of_their_mean_size": 11.7}, "CCSD(T) against ωB97M-V": {"on_each_member's_sign": {"agree": 2, "disagree": 0, "too_close_to_tell": 1}, "on_each_pair's_order": {"agree": 3, "disagree": 0}, "mean_difference": -0.0133, "mean_absolute_difference_as_percent_of_the_mean_size": 5.6, "mean_absolute_difference_in_changes_between_members_as_percent_of_their_mean_size": 6.8}}}, {"quantity": "the threshold at 0 K of dissociative ionisation, in eV", "methods_and_checks": ["A threshold is the least energy that an electron has to bring for the parts at rest, with no barrier or resonance calculated, and a negative one means that the step gives out energy. Single points in PySCF, in a triple-zeta basis with diffuse functions (quadruple zeta for CCSD(T)), on ωB97X-D3(BJ) structures, with a shared spin–orbit shift and, unless the value is vertical, zero-point energy. A member may never have been made. Each ion has the lowest form that any start reached. Other isomers weren't searched for, and may lie lower. The check that follows covers only the members that are marked as within it. On 16 measured thresholds of dissociative ionisation (of halomethanes, three hydrides and three carbonyls), ωB97M-V is off by a mean of 0.25 eV (2.1%), which passes the limit of 3% that was set beforehand, as do its trends."], "members": [{"member": "e⁻ + ScCl3(NMe3) → ScCl2(NMe3)⁺ + Cl + 2 e⁻", "ωB97M-V": 11.28, "PBE0-D3(BJ)": 11.18, "r²SCAN-D4": 11.24, "B2GP-PLYP-D3(BJ)": 11.3}, {"member": "e⁻ + YCl3(NMe3) → YCl2(NMe3)⁺ + Cl + 2 e⁻", "ωB97M-V": 11.12, "PBE0-D3(BJ)": 11.01, "r²SCAN-D4": 11.05, "B2GP-PLYP-D3(BJ)": 11.11}, {"member": "e⁻ + LaCl3(NMe3) → LaCl2(NMe3)⁺ + Cl + 2 e⁻", "ωB97M-V": 10.63, "PBE0-D3(BJ)": 10.54, "r²SCAN-D4": 10.55, "B2GP-PLYP-D3(BJ)": 10.63}, {"member": "e⁻ + BCl3(NMe3) → BCl2(NMe3)⁺ + Cl + 2 e⁻", "ωB97M-V": 10.1, "PBE0-D3(BJ)": 10.08, "r²SCAN-D4": 10.07, "B2GP-PLYP-D3(BJ)": 9.99, "CCSD(T)": 10.11}, {"member": "e⁻ + AlCl3(NMe3) → AlCl2(NMe3)⁺ + Cl + 2 e⁻", "ωB97M-V": 11.19, "PBE0-D3(BJ)": 11.14, "r²SCAN-D4": 11.19, "B2GP-PLYP-D3(BJ)": 11.12, "CCSD(T)": 11.2}, {"member": "e⁻ + GaCl3(NMe3) → GaCl2(NMe3)⁺ + Cl + 2 e⁻", "ωB97M-V": 10.87, "PBE0-D3(BJ)": 10.81, "r²SCAN-D4": 10.88, "B2GP-PLYP-D3(BJ)": 10.82}, {"member": "e⁻ + InCl3(NMe3) → InCl2(NMe3)⁺ + Cl + 2 e⁻", "ωB97M-V": 10.81, "PBE0-D3(BJ)": 10.72, "r²SCAN-D4": 10.8, "B2GP-PLYP-D3(BJ)": 10.74}, {"member": "e⁻ + SbCl3(NMe3) → SbCl2(NMe3)⁺ + Cl + 2 e⁻", "ωB97M-V": 9.49, "PBE0-D3(BJ)": 9.49, "r²SCAN-D4": 9.55, "B2GP-PLYP-D3(BJ)": 9.4, "CCSD(T)": 9.44}], "agreement": {"margin": 0.05, "all methods": {"on_each_member's_sign": {"agree": 8, "disagree": 0}, "on_each_pair's_order": {"agree": 26, "disagree": 0, "too_close_to_tell": 2}}, "PBE0-D3(BJ) against ωB97M-V": {"on_each_member's_sign": {"agree": 8, "disagree": 0}, "on_each_pair's_order": {"agree": 27, "disagree": 0, "too_close_to_tell": 1}, "mean_difference": -0.065, "mean_absolute_difference_as_percent_of_the_mean_size": 0.6, "mean_absolute_difference_in_changes_between_members_as_percent_of_their_mean_size": 6.8}, "r²SCAN-D4 against ωB97M-V": {"on_each_member's_sign": {"agree": 8, "disagree": 0}, "on_each_pair's_order": {"agree": 27, "disagree": 0, "too_close_to_tell": 1}, "mean_difference": -0.02, "mean_absolute_difference_as_percent_of_the_mean_size": 0.4, "mean_absolute_difference_in_changes_between_members_as_percent_of_their_mean_size": 7.8}, "B2GP-PLYP-D3(BJ) against ωB97M-V": {"on_each_member's_sign": {"agree": 8, "disagree": 0}, "on_each_pair's_order": {"agree": 27, "disagree": 0, "too_close_to_tell": 1}, "mean_difference": -0.0475, "mean_absolute_difference_as_percent_of_the_mean_size": 0.5, "mean_absolute_difference_in_changes_between_members_as_percent_of_their_mean_size": 8.0}, "CCSD(T) against ωB97M-V": {"on_each_member's_sign": {"agree": 3, "disagree": 0}, "on_each_pair's_order": {"agree": 3, "disagree": 0}, "mean_difference": -0.01, "mean_absolute_difference_as_percent_of_the_mean_size": 0.2, "mean_absolute_difference_in_changes_between_members_as_percent_of_their_mean_size": 3.5}}}, {"quantity": "the threshold at 0 K of dissociative attachment, with the electron on what remains, in eV", "methods_and_checks": ["A threshold is the least energy that an electron has to bring for the parts at rest, with no barrier or resonance calculated, and a negative one means that the step gives out energy. Single points in PySCF, in a triple-zeta basis with diffuse functions (quadruple zeta for CCSD(T)), on ωB97X-D3(BJ) structures, with a shared spin–orbit shift and, unless the value is vertical, zero-point energy. A member may never have been made. Each ion has the lowest form that any start reached. Other isomers weren't searched for, and may lie lower. Thresholds of attachment aren't checked against measurements."], "members": [{"member": "e⁻ + ScCl3(NMe3) → ScCl2(NMe3)⁻ + Cl", "note": "The singlet of ScCl2(NMe3)⁻ lies too close to its triplet to be sure of its spin.", "ωB97M-V": 5.21, "PBE0-D3(BJ)": 5.1, "r²SCAN-D4": 5.19, "B2GP-PLYP-D3(BJ)": 5.42}, {"member": "e⁻ + YCl3(NMe3) → YCl2(NMe3)⁻ + Cl", "ωB97M-V": 5.22, "PBE0-D3(BJ)": 5.24, "r²SCAN-D4": 5.37, "B2GP-PLYP-D3(BJ)": 5.26}, {"member": "e⁻ + LaCl3(NMe3) → LaCl2(NMe3)⁻ + Cl", "note": "The methods disagree on the spin of LaCl2(NMe3)⁻: the triplet is lower in PBE0-D3(BJ), by up to 0.04 eV. The relaxed LaCl2(NMe3)⁻ is taken as the singlet in every method.", "ωB97M-V": 5.16, "PBE0-D3(BJ)": 5.14, "r²SCAN-D4": 4.98, "B2GP-PLYP-D3(BJ)": 5.15}, {"member": "e⁻ + BCl3(NMe3) → BCl2(NMe3)⁻ (as loosely held pieces) + Cl", "note": "BCl2(NMe3)⁻ has 1 stretched or broken B–N bond (4.47 Å). Without the long bond, its pieces are BCl2 (Hirshfeld charge -0.87) and C3H9N (Hirshfeld charge -0.13). So this value isn't comparable with an intact ion's."}, {"member": "e⁻ + AlCl3(NMe3) → AlCl2(NMe3)⁻ + Cl", "ωB97M-V": 4.1, "PBE0-D3(BJ)": 4.09, "r²SCAN-D4": 4.25, "B2GP-PLYP-D3(BJ)": 4.22, "CCSD(T)": 4.19}, {"member": "e⁻ + GaCl3(NMe3) → GaCl2(NMe3)⁻ + Cl", "ωB97M-V": 2.26, "PBE0-D3(BJ)": 2.32, "r²SCAN-D4": 2.37, "B2GP-PLYP-D3(BJ)": 2.4}, {"member": "e⁻ + InCl3(NMe3) → InCl2(NMe3)⁻ + Cl", "ωB97M-V": 1.5, "PBE0-D3(BJ)": 1.46, "r²SCAN-D4": 1.49, "B2GP-PLYP-D3(BJ)": 1.43}, {"member": "e⁻ + SbCl3(NMe3) → SbCl2(NMe3)⁻ + Cl", "ωB97M-V": 1.81, "PBE0-D3(BJ)": 1.92, "r²SCAN-D4": 1.99, "B2GP-PLYP-D3(BJ)": 1.88, "CCSD(T)": 1.82}]}]}